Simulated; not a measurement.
{"formula": "GeAs4S8", "space_group": "F-43m", "property": "band gap under pressure", "method": {"name": "r²SCAN, from cells of slightly less and more volume with the shape and atoms relaxed, at 0 K", "program": "dft", "known_error": "In our tests of r²SCAN on nine mostly stiff crystals without moments, the gap's dE/d ln V was on average 1.0 eV from the measured one and its dE/dP 7 meV per GPa, though a soft crystal's error per GPa can be many times that."}, "caution": "Some of these results are doubtful; see the notes after them.", "structure": {"cell": {"a": 10.576}, "sites": [["Ge", "4a", 0, 0, 0], ["As", "16e", 0.3857, 0.3857, 0.3857], ["S", "16e", 0.1213, 0.1213, 0.1213], ["S", "16e", 0.615, 0.615, 0.615]], "relaxed_in": "r²SCAN", "starting_structure": "a calculated one from the Open Quantum Materials Database"}, "values": {"gap_slope_with_pressure_meV_per_GPa": null, "gap_slope_with_log_volume_eV": -0.34, "least_direct_gap_slope_with_log_volume_eV": -0.69, "hydrostatic_bulk_modulus_GPa": null}, "ground_state": {"method": "r²SCAN", "program": "dft", "energy_above_hull_meV_per_atom": 93, "band_gap_eV": 1.03, "magnetic_order": "none"}, "notes_on_the_results": {"notes": ["With 2% less and more volume (steps of 0.02 in ln V), and the shape and atoms relaxed, the pressure changes by +0.90 and −0.82 GPa, which is a bulk modulus of 43.0 GPa. Since layers, chains and molecules are too easily squeezed without dispersion forces, that modulus can't be trusted, and nor can a slope per GPa, so neither counts as a result.", "The r²SCAN gap changes by +5 meV when squeezed and by −8 meV when stretched, so dE/d ln V is −0.34 eV and dE/dP is 7.8 meV per GPa.", "The least direct gap changes by +12 meV when squeezed and by −16 meV when stretched, so its dE/d ln V is −0.69 eV and its dE/dP is 16.0 meV per GPa.", "In this method a strain lowers the structure's energy, so it is mechanically unstable, and these results are for it with its symmetry kept.", "A slope of under 1 eV in the volume is within the method's error, so even its sign is unsure.", "The remaining notes are on the crystal's structure and ground state.", "In our tests on crystals of molecules, so narrow a gap in r²SCAN was typically 25 to 40% narrower than HSE06's, which may itself be too narrow."]}, "run_times": {"this_property": ["r²SCAN relaxation in a fixed cell, 3 runs (13 atoms, 5×5×5 k-mesh, 4 steps): 22 s each on 4 vCPUs (AMD EPYC), summing to 66 s.", "r²SCAN single point with band energies, 3 runs (13 atoms, 3×3×3 k-mesh, bands at 10 k-points): 8 to 9 s each on 4 vCPUs (AMD EPYC), summing to 25 s.", "Together these used 6.1 vCPU-minutes."]}}